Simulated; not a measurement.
{"formula": "Zr6IrPd5", "space_group": "Immm", "property": "optical response and colour of a metal", "method": {"name": "r²SCAN", "program": "dft", "known_error": "In our tests on 21 metals, its reflectance near 633 nm missed the measured one by 4 percentage points in the median, but by 19 to 28 in copper, TiN and AuAl₂, and in an earlier test by 38 in VN."}, "notes": ["The spectrum is that of independent particles, without local fields or spin–orbit coupling. The free electrons' damping isn't calculated, but taken as 0.1 eV. The transitions between bands are smeared by 0.1 eV, and their lifetimes, which would smooth peaks and dips, are left out.", "A reflectance is a flat surface's at normal incidence, and the colour is that of its mirror reflection in daylight. They and ε are means over polarisations. The film is free-standing and has that mean ε, and the sunlight is AM1.5G. The sphere is far smaller than the wavelength, and a value for a range is a mean over photon energy. The dip is the lowest clear local minimum from 390 to 750 nm, and its place is only rough.", "The lowest plasmon is taken as the first energy at which ε₁ rises through zero with an ε₂ under 2, or under 5 if that zero is sharp. The strongest peak of energy loss can lie far higher. Over 8 eV ε₁ often grazes zero, so the plasmon can be many eV wide, and another zero could have counted. Its energy hasn't been tested against measurement."], "values": {"unscreened_plasma_energy_of_free_electrons_eV": 4.08, "least_unscreened_plasma_energy_over_polarisations_eV": 3.29, "polarisation_of_plasmon_and_onset": "along b", "lowest_plasmon_eV": 11.69, "interband_onset_eV": null, "reflectance_percent": {"450 nm": 34, "550 nm": 54, "633 nm": 65, "650 nm": 66}, "permittivity_at_633_nm": {"ε1": -9.3, "ε2": 12}, "dip_in_reflectance": {"wavelength_nm": 420, "reflectance_percent": 30}, "interband_ε2": {"0.5 eV": 108, "0.75 eV": 56, "1 eV": 39, "1.25 eV": 27, "1.5 eV": 21, "2 eV": 11, "3 eV": 7.2, "5 eV": 12}, "plasmonic_quality_−ε1/ε2_at_633_nm": 0.76, "colour_CIELAB": {"L*": 79, "a*": 2, "b*": 21, "C*": 22}, "sunlight_absorbed_by_an_opaque_piece_percent": 36, "daylight_through_a_10_nm_film_percent": 40, "width_of_hyperbolic_range_eV": 0.0, "absorption_of_a_small_sphere_in_water_um2_per_um3": {"400 to 700 nm": 24, "700 to 1350 nm": 4.5}, "mean_interband_ε2_from_800_to_2500_nm": 45}, "structure": {"cell": {"a": 4.618, "b": 6.613, "c": 14.57}, "sites": [["Zr", "4g", 0, 0.2404, 0], ["Zr", "8l", 0, 0.2549, 0.3413], ["Ir", "2b", 0, 0.5, 0.5], ["Pd", "2c", 0.5, 0.5, 0], ["Pd", "4i", 0, 0, 0.1886], ["Pd", "4j", 0.5, 0, 0.3225]], "relaxed_in": "r²SCAN", "starting_structure": "a calculated one from the Alexandria database"}, "ground_state": {"method": "r²SCAN", "program": "dft", "energy_above_hull_meV_per_atom": 85, "magnetic_order": "none"}, "notes_on_the_results": {"notes": ["The free electrons' plasma energy is 4.08 eV (4.2 along a, 4.6 along b and 3.3 along c). The plasmon is given for light polarised along b, where the crystal conducts best. That polarisation's ε₁ first rises through zero at 2.66 eV, but with an ε₂ of 7.1 that is too damped to count as a plasmon. The lowest zero that is sharp, or has little loss, is the plasmon at 11.69 eV.", "Up to 8 eV, the mean ε₂ of the transitions between bands has a local peak of 14 at 4.2 eV. For light polarised along b, the ε₂ of the transitions between bands is already over 1 at 0.3 eV, the lowest energy that is looked at, so no onset is given. A clear window, in which it stays under 1 just above the plasmon, is looked for only where the plasmon lies under 5 eV.", "Between 0.5 and 5 eV, a small sphere of it in water absorbs with its most prominent peak at 2.53 eV, where its cross-section for each volume is 32 μm² per μm³ and ε is −1.4 + 7.1i for the polarisation that absorbs most. By 5 eV that cross-section has risen further, to 42. The sphere's plasmon needs ε₁ near −3.5 and a small ε₂.", "From 2.51 eV to 2.75 eV, ε₁ is negative for one polarisation and positive for another, and that is the widest of several such stretches. But to count as hyperbolic it has to be larger in size than ε₂ in both, and no such range is 0.05 eV wide. Within that stretch it comes nearest at 2.66 eV, where ε is −1.2 + 7.0i along a, 0.02 + 7.1i along b and 1.3 + 7.9i along c."]}, "run_times": {"this_property": ["r²SCAN single point with independent-particle optics (12 atoms, 320 k-points, 160-point k-mesh for the optics, 217 bands, k·p interpolation between the k-points): 3.8 min on 4 vCPUs (Intel Xeon)."]}}